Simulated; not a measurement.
{"formula": "CsRbRu2S4", "space_group": "Cm", "property": "relaxed structure and formation energy", "method": {"name": "r²SCAN+rVV10", "program": "dft", "known_error": "On compounds with a large volume per atom in our tests, it missed measured formation enthalpies by 0.06 eV per atom and volumes by 1.7% on average. Its competing phases and elements may have used any of our builds. Put on one zero, their energies agreed within 0.13 meV per atom in nine of ten, but about one magnetic run in fifty ended in another state."}, "notes": ["A learned potential took the relaxation's first steps, and DFT finished it. No distortion of lower symmetry was looked for, except any that an order of spins or orbitals brings, so the crystal may be unstable against one.", "The hull is built from a list of measured and predicted phases of these elements, in the same method. Most of those were relaxed by a learned potential and then loosely by DFT, which in a few left the potential's cell as it was.", "In our tests the cohesive energies of 22 transition metals missed by 0.4 eV per atom on average, and a compound carries its elements' errors in proportion.", "A label such as S1 counts that element's sites, in the structure's order.", "The formation energy is relative to bcc Cs, bcc Rb, hcp Ru and orthorhombic S₈.", "Our list of phases has no other structure of this formula, so none was compared.", "Its gap is called direct or indirect in the zone of the magnetic cell, which is twice as large as the crystal's primitive cell and folds its bands.", "The calculation leaves out spin–orbit coupling, which is strong on Ru, and can change or remove the moments, and with them the order and any gap.", "r²SCAN+rVV10 can choose the wrong magnetic order, or give one to a crystal that really has none."], "caution": "Some of these results are doubtful; see the notes after them.", "structure": {"cell": {"a": 12.644, "b": 5.406, "c": 6.923, "beta": 116.89}, "sites": [["Cs", "2a", 0, 0, 0], ["Rb", "2a", 0.3398, 0, 0.2801], ["Ru", "4b", 0.1661, 0.2502, 0.6353], ["S", "2a", 0.0053, 0, 0.5142], ["S", "2a", 0.3258, 0, 0.7533], ["S", "2a", 0.6569, 0, 0.3689], ["S", "2a", 0.678, 0, 0.9048]], "relaxed_in": "r²SCAN+rVV10", "before_relaxation": {"source": "a calculated one from the Open Quantum Materials Database", "space_group": "Imm2", "cell": {"a": 5.479, "b": 6.9, "c": 11.935}, "sites": [["Cs", "2a", 0, 0, 0], ["Rb", "2a", 0, 0, 0.345], ["Ru", "4c", 0.2493, 0, 0.6704], ["S", "2b", 0, 0.5, 0.0181], ["S", "2b", 0, 0.5, 0.3223], ["S", "4d", 0, 0.2604, 0.6718]]}}, "values": {"formation_energy_eV_per_atom": -0.801, "energy_above_hull_meV_per_atom": 93, "cohesive_energy_eV_per_atom": 4.21, "band_gap_eV": 0.25, "gap_is_direct": false, "least_direct_gap_eV": 0.31, "density_g_per_cm3": 4.32, "volume_Å3_per_atom": 26.38, "magnetic_order": "antiferromagnetic", "kind_of_order_is_decided_in_this_method": true, "net_moment_μB_per_formula_unit": 0.0, "dimensions_of_bonding": 3, "is_polar": true, "nearest_neighbours_Å": {"Ru–S": 2.25, "Rb–S": 3.35, "Cs–S": 3.39}, "neighbours": {"Cs": "9 S at 3.39 to 3.82 Å and 1 Rb at 3.83 Å [1 more S at 4.56 Å]", "Rb": "9 S at 3.35 to 3.78 Å [1 more S at 4.50 Å]", "Ru": "4 S (3 at 2.25 and 1 at 2.26 Å) and 2 Ru at 2.70 Å [RuS₄ tetrahedron]", "S1 and S2": "2 Ru at 2.25 to 2.26 Å (73 to 74° apart), 2 Rb at 3.35 to 3.57 Å and 2 Cs at 3.39 to 3.53 Å", "S3": "2 Ru at 2.25 Å (74° apart), 2 Cs at 3.63 Å and 3 Rb (1 at 3.77 and 2 at 3.78 Å)", "S4": "2 Ru at 2.25 Å (74° apart), 2 Rb at 3.67 Å and 3 Cs (2 at 3.76 and 1 at 3.82 Å)"}, "shortest_distances_of_other_pairs_Å": {"Rb–Ru": 3.96}, "lowest_mixture_of_other_formulas": [{"formula": "RuS2", "space_group": "Pa-3", "share_of_atoms": 0.562, "formation_energy_eV_per_atom": -0.74, "structure_is_from": "the Materials Project"}, {"formula": "CsRbS", "space_group": "Pnma", "share_of_atoms": 0.375, "formation_energy_eV_per_atom": -1.274, "structure_is_by_analogy": true}, {"formula": "Ru", "share_of_atoms": 0.062}], "energy_above_that_mixture_meV_per_atom": 93}, "notes_on_the_results": {"notes": ["The crystal's relaxation began in space group Imm2 with 8 atoms in the primitive cell, and didn't keep that symmetry.", "Through its 4 S, Ru shares edges with 2 Ru. That count leaves out Cs and Rb.", "Calculated moments can open a gap as narrow as this crystal's in one that is really a metal, as r²SCAN's do in TaSe₂, though a real gap may also be wider."]}, "run_times": {"relaxation_and_ground_state": ["The learned potential PET-MAD, first guess at the structure, which DFT may not use (8 atoms): 17 s on 4 vCPUs (Intel Xeon).", "r²SCAN+rVV10 single point, 11 runs (8 atoms): from 7 s (135 k-points, light settings) to 21 s (135 k-points, spin-polarised, light settings) on 4 vCPUs (Intel Xeon), summing to 2.6 min.", "r²SCAN+rVV10 single point, 14 runs: from 10 s (8 atoms, 135 k-points, spin-polarised, light settings) to 40 s (8 atoms, 480 k-points, spin-polarised) on 16 vCPUs (Intel Xeon), summing to 4.7 min.", "r²SCAN+rVV10 relaxation, 9 runs: from 12 s (8 atoms, 240 k-points, 7 steps) to 80 s (16 atoms, 120 k-points, spin-polarised, 9 steps) on 16 vCPUs (Intel Xeon), summing to 4.8 min.", "r²SCAN+rVV10 single point with band energies, 3 runs (16 atoms, 240 k-points, spin-polarised): from 44 s (bands at 26 k-points) to 79 s (bands at 106 k-points) on 16 vCPUs (Intel Xeon), summing to 2.9 min.", "Together these used 3.5 vCPU-hours."]}}